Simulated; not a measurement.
{"formula": "C11H14N2O3", "space_group": "P1", "property": "electric field gradients and quadrupole couplings", "method": {"name": "r²SCAN+rVV10", "program": "dft", "known_error": "In our tests on 74 crystals, 83 quadrupole couplings of various elements lay typically 10% from the measured ones, and within 25% four times in five, though small ones can be far off."}, "notes": ["The gradients are for atoms at rest. Vzz is the tensor's principal value of largest size. A coupling is the size of eQVzz/h, for the isotope's tabulated quadrupole moment Q (Stone, IAEA, INDC(NDS)-0833, 2021). A site's number counts its element's sites in the structure's order.", "Our tests had no ²H, and no ¹⁴N in a molecule. Where water or a CH₃, NH₃ or NH₄ group turns, a measured coupling is an average, and can be far smaller.", "The remaining notes are on the crystal's structure and ground state.", "In a crystal of molecules, the gap in r²SCAN+rVV10 was typically 35 to 45% narrower than by G₀W₀ in our tests."], "caution": "Some of these results are doubtful; see the notes after them.", "structure": {"cell": {"a": 8.23, "b": 8.1, "c": 8.413, "alpha": 97.83, "beta": 95.59, "gamma": 95.5}, "sites": [["C", "1a", 0, 0, 0], ["C", "1a", 0.025, 0.1069, 0.5027], ["C", "1a", 0.0729, 0.7922, 0.1635], ["C", "1a", 0.1428, 0.1042, 0.0647], ["C", "1a", 0.1725, 0.2615, 0.0026], ["C", "1a", 0.217, 0.8975, 0.2321], ["C", "1a", 0.2515, 0.0522, 0.1833], ["C", "1a", 0.3671, 0.4772, 0.4844], ["C", "1a", 0.435, 0.6307, 0.0237], ["C", "1a", 0.4343, 0.7671, 0.9183], ["C", "1a", 0.4658, 0.9229, 0.4063], ["C", "1a", 0.5104, 0.392, 0.5201], ["C", "1a", 0.5466, 0.3413, 0.6721], ["C", "1a", 0.6134, 0.3587, 0.4004], ["C", "1a", 0.6206, 0.2242, 0.965], ["C", "1a", 0.6832, 0.2593, 0.7024], ["C", "1a", 0.7511, 0.2751, 0.4307], ["C", "1a", 0.7877, 0.2254, 0.5804], ["C", "1a", 0.8813, 0.7023, 0.5902], ["C", "1a", 0.9164, 0.5259, 0.1421], ["C", "1a", 0.9641, 0.8452, 0.05], ["C", "1a", 1.0176, 0.6066, 0.6472], ["H", "1a", 0.0832, 0.2217, 0.4683], ["H", "1a", 0.1187, 0.04, 0.5583], ["H", "1a", 0.0846, 0.282, 0.9029], ["H", "1a", 0.1243, 0.6243, 0.4358], ["H", "1a", 0.2172, 0.5194, 0.891], ["H", "1a", 0.3616, 0.1337, 0.234], ["H", "1a", 0.3496, 0.5166, 0.3651], ["H", "1a", 0.3105, 0.7885, 0.8726], ["H", "1a", 0.4986, 0.8819, 0.9874], ["H", "1a", 0.4512, 0.0468, 0.4694], ["H", "1a", 0.4648, 0.3669, 0.7635], ["H", "1a", 0.5223, 0.8482, 0.4901], ["H", "1a", 0.5428, 0.9348, 0.3089], ["H", "1a", 0.4975, 0.1616, 0.9218], ["H", "1a", 0.5005, 0.7302, 0.8147], ["H", "1a", 0.5851, 0.4004, 0.2847], ["H", "1a", 0.612, 0.3566, 1.0061], ["H", "1a", 0.6739, 0.1658, 0.0641], ["H", "1a", 0.7651, 0.6377, 0.6123], ["H", "1a", 0.8297, 0.2476, 0.337], ["H", "1a", 0.8012, 0.5706, 0.1738], ["H", "1a", 0.897, 0.827, 0.6621], ["H", "1a", 0.8535, 0.7652, -0.0016], ["H", "1a", 0.8775, 0.7156, 0.4627], ["H", "1a", 0.9345, 0.4095, 0.1887], ["H", "1a", 0.9172, 0.5068, 0.0113], ["H", "1a", 0.9171, 0.0411, 0.9091], ["H", "1a", 0.9595, 0.0272, 0.3959], ["O", "1a", 0.0239, 0.5559, 0.7789], ["O", "1a", 0.0538, 0.642, 0.217], ["O", "1a", 0.3104, 0.8324, 0.3447], ["O", "1a", 0.5457, 0.6283, 0.1322], ["O", "1a", 0.7278, 0.2032, 0.8426], ["O", "1a", 0.9173, 0.1441, 0.6223], ["N", "1a", 0.1346, 0.5834, 0.5457], ["N", "1a", 0.2657, 0.5027, 0.5902], ["N", "1a", 0.2956, 0.3712, 0.0592], ["N", "1a", 0.3066, 0.5092, 0.983]], "relaxed_in": "r²SCAN+rVV10", "starting_structure": "a measured one from the Crystallography Open Database"}, "values": {"sites": {"C1": {"Vzz_1e21_V_per_m2": 2.84, "asymmetry": 0.09}, "C2": {"Vzz_1e21_V_per_m2": 4.55, "asymmetry": 0.03}, "C3": {"Vzz_1e21_V_per_m2": -3.13, "asymmetry": 0.49}, "C4": {"Vzz_1e21_V_per_m2": 2.24, "asymmetry": 0.43}, "C5": {"Vzz_1e21_V_per_m2": 2.52, "asymmetry": 0.35}, "C6": {"Vzz_1e21_V_per_m2": -2.99, "asymmetry": 0.46}, "C7": {"Vzz_1e21_V_per_m2": 1.79, "asymmetry": 0.25}, "C8": {"Vzz_1e21_V_per_m2": 2.84, "asymmetry": 0.38}, "C9": {"Vzz_1e21_V_per_m2": 3.35, "asymmetry": 0.57}, "C10": {"Vzz_1e21_V_per_m2": 0.74, "asymmetry": 0.54}, "C11": {"Vzz_1e21_V_per_m2": 4.59, "asymmetry": 0.01}, "C12": {"Vzz_1e21_V_per_m2": 2.15, "asymmetry": 0.45}, "C13": {"Vzz_1e21_V_per_m2": 1.94, "asymmetry": 0.22}, "C14": {"Vzz_1e21_V_per_m2": 2.83, "asymmetry": 0.13}, "C15": {"Vzz_1e21_V_per_m2": 4.52, "asymmetry": 0.05}, "C16": {"Vzz_1e21_V_per_m2": -3.05, "asymmetry": 0.39}, "C17": {"Vzz_1e21_V_per_m2": 1.81, "asymmetry": 0.33}, "C18": {"Vzz_1e21_V_per_m2": -3.11, "asymmetry": 0.32}, "C19": {"Vzz_1e21_V_per_m2": 0.88, "asymmetry": 0.24}, "C20": {"Vzz_1e21_V_per_m2": 5.04, "asymmetry": 0.1}, "C21": {"Vzz_1e21_V_per_m2": 2.2, "asymmetry": 0.3}, "C22": {"Vzz_1e21_V_per_m2": 3.47, "asymmetry": 0.61}, "H1": {"Vzz_1e21_V_per_m2": 2.7, "asymmetry": 0.08, "isotope": "2H", "quadrupole_coupling_size_MHz": 0.187, "highest_NQR_line_MHz": 0.144}, "H2": {"Vzz_1e21_V_per_m2": 2.78, "asymmetry": 0.09, "isotope": "2H", "quadrupole_coupling_size_MHz": 0.192, "highest_NQR_line_MHz": 0.149}, "H3": {"Vzz_1e21_V_per_m2": 2.57, "asymmetry": 0.09, "isotope": "2H", "quadrupole_coupling_size_MHz": 0.178, "highest_NQR_line_MHz": 0.137}, "H4": {"Vzz_1e21_V_per_m2": 3.02, "asymmetry": 0.22, "isotope": "2H", "quadrupole_coupling_size_MHz": 0.208, "highest_NQR_line_MHz": 0.168}, "H5": {"Vzz_1e21_V_per_m2": 2.68, "asymmetry": 0.27, "isotope": "2H", "quadrupole_coupling_size_MHz": 0.185, "highest_NQR_line_MHz": 0.151}, "H6": {"Vzz_1e21_V_per_m2": 2.87, "asymmetry": 0.07, "isotope": "2H", "quadrupole_coupling_size_MHz": 0.198, "highest_NQR_line_MHz": 0.152}, "H7": {"Vzz_1e21_V_per_m2": 2.57, "asymmetry": 0.09, "isotope": "2H", "quadrupole_coupling_size_MHz": 0.178, "highest_NQR_line_MHz": 0.137}, "H8": {"Vzz_1e21_V_per_m2": 2.79, "asymmetry": 0.04, "isotope": "2H", "quadrupole_coupling_size_MHz": 0.193, "highest_NQR_line_MHz": 0.146}, "H9": {"Vzz_1e21_V_per_m2": 2.87, "asymmetry": 0.03, "isotope": "2H", "quadrupole_coupling_size_MHz": 0.199, "highest_NQR_line_MHz": 0.15}, "H10": {"Vzz_1e21_V_per_m2": 2.67, "asymmetry": 0.08, "isotope": "2H", "quadrupole_coupling_size_MHz": 0.185, "highest_NQR_line_MHz": 0.142}, "H11": {"Vzz_1e21_V_per_m2": 2.88, "asymmetry": 0.07, "isotope": "2H", "quadrupole_coupling_size_MHz": 0.199, "highest_NQR_line_MHz": 0.153}, "H12": {"Vzz_1e21_V_per_m2": 2.8, "asymmetry": 0.09, "isotope": "2H", "quadrupole_coupling_size_MHz": 0.193, "highest_NQR_line_MHz": 0.149}, "H13": {"Vzz_1e21_V_per_m2": 2.71, "asymmetry": 0.1, "isotope": "2H", "quadrupole_coupling_size_MHz": 0.187, "highest_NQR_line_MHz": 0.145}, "H14": {"Vzz_1e21_V_per_m2": 2.69, "asymmetry": 0.07, "isotope": "2H", "quadrupole_coupling_size_MHz": 0.186, "highest_NQR_line_MHz": 0.143}, "H15": {"Vzz_1e21_V_per_m2": 2.79, "asymmetry": 0.03, "isotope": "2H", "quadrupole_coupling_size_MHz": 0.193, "highest_NQR_line_MHz": 0.146}, "H16": {"Vzz_1e21_V_per_m2": 2.74, "asymmetry": 0.08, "isotope": "2H", "quadrupole_coupling_size_MHz": 0.189, "highest_NQR_line_MHz": 0.146}, "H17": {"Vzz_1e21_V_per_m2": 2.62, "asymmetry": 0.06, "isotope": "2H", "quadrupole_coupling_size_MHz": 0.181, "highest_NQR_line_MHz": 0.139}, "H18": {"Vzz_1e21_V_per_m2": 2.77, "asymmetry": 0.08, "isotope": "2H", "quadrupole_coupling_size_MHz": 0.192, "highest_NQR_line_MHz": 0.148}, "H19": {"Vzz_1e21_V_per_m2": 2.8, "asymmetry": 0.03, "isotope": "2H", "quadrupole_coupling_size_MHz": 0.193, "highest_NQR_line_MHz": 0.147}, "H20": {"Vzz_1e21_V_per_m2": 2.95, "asymmetry": 0.09, "isotope": "2H", "quadrupole_coupling_size_MHz": 0.204, "highest_NQR_line_MHz": 0.157}, "H21": {"Vzz_1e21_V_per_m2": 2.58, "asymmetry": 0.1, "isotope": "2H", "quadrupole_coupling_size_MHz": 0.178, "highest_NQR_line_MHz": 0.138}, "H22": {"Vzz_1e21_V_per_m2": 2.75, "asymmetry": 0.02, "isotope": "2H", "quadrupole_coupling_size_MHz": 0.19, "highest_NQR_line_MHz": 0.143}, "H23": {"Vzz_1e21_V_per_m2": 2.91, "asymmetry": 0.1, "isotope": "2H", "quadrupole_coupling_size_MHz": 0.201, "highest_NQR_line_MHz": 0.155}, "H24": {"Vzz_1e21_V_per_m2": 2.81, "asymmetry": 0.04, "isotope": "2H", "quadrupole_coupling_size_MHz": 0.194, "highest_NQR_line_MHz": 0.148}, "H25": {"Vzz_1e21_V_per_m2": 2.83, "asymmetry": 0.1, "isotope": "2H", "quadrupole_coupling_size_MHz": 0.196, "highest_NQR_line_MHz": 0.152}, "H26": {"Vzz_1e21_V_per_m2": 2.59, "asymmetry": 0.08, "isotope": "2H", "quadrupole_coupling_size_MHz": 0.179, "highest_NQR_line_MHz": 0.138}, "H27": {"Vzz_1e21_V_per_m2": 2.77, "asymmetry": 0.08, "isotope": "2H", "quadrupole_coupling_size_MHz": 0.191, "highest_NQR_line_MHz": 0.147}, "H28": {"Vzz_1e21_V_per_m2": 2.67, "asymmetry": 0.08, "isotope": "2H", "quadrupole_coupling_size_MHz": 0.185, "highest_NQR_line_MHz": 0.142}, "O1": {"Vzz_1e21_V_per_m2": -14.4, "asymmetry": 0.32, "isotope": "17O", "quadrupole_coupling_size_MHz": 8.89, "highest_NQR_line_MHz": 2.61}, "O2": {"Vzz_1e21_V_per_m2": 17.0, "asymmetry": 0.71, "isotope": "17O", "quadrupole_coupling_size_MHz": 10.5, "highest_NQR_line_MHz": 2.92}, "O3": {"Vzz_1e21_V_per_m2": 17.5, "asymmetry": 0.7, "isotope": "17O", "quadrupole_coupling_size_MHz": 10.8, "highest_NQR_line_MHz": 3.01}, "O4": {"Vzz_1e21_V_per_m2": -15.0, "asymmetry": 0.22, "isotope": "17O", "quadrupole_coupling_size_MHz": 9.3, "highest_NQR_line_MHz": 2.76}, "O5": {"Vzz_1e21_V_per_m2": 17.4, "asymmetry": 0.67, "isotope": "17O", "quadrupole_coupling_size_MHz": 10.8, "highest_NQR_line_MHz": 3.02}, "O6": {"Vzz_1e21_V_per_m2": 17.2, "asymmetry": 0.63, "isotope": "17O", "quadrupole_coupling_size_MHz": 10.7, "highest_NQR_line_MHz": 3.0}, "N1": {"Vzz_1e21_V_per_m2": -7.95, "asymmetry": 0.71, "Vzz_axis": "at 90° to the line to its nearest atom, an H", "isotope": "14N", "quadrupole_coupling_size_MHz": 3.93, "highest_NQR_line_MHz": 3.64}, "N2": {"Vzz_1e21_V_per_m2": -10.6, "asymmetry": 0.42, "Vzz_axis": "at 42° to its shortest bond (to C)", "isotope": "14N", "quadrupole_coupling_size_MHz": 5.22, "highest_NQR_line_MHz": 4.47}, "N3": {"Vzz_1e21_V_per_m2": -10.6, "asymmetry": 0.36, "Vzz_axis": "at 41° to its shortest bond (to C)", "isotope": "14N", "quadrupole_coupling_size_MHz": 5.24, "highest_NQR_line_MHz": 4.4}, "N4": {"Vzz_1e21_V_per_m2": -7.83, "asymmetry": 0.81, "Vzz_axis": "at 90° to the line to its nearest atom, an H", "isotope": "14N", "quadrupole_coupling_size_MHz": 3.87, "highest_NQR_line_MHz": 3.68}}}, "ground_state": {"method": "r²SCAN+rVV10", "program": "dft", "energy_above_hull_meV_per_atom": 236, "magnetic_order": "none"}, "notes_on_the_results": {"notes": ["By Löwdin's projections, N1's p orbital along the axis of Vzz holds 1.58 electrons, and the two across it 1.18 each on average; N2's p orbital along the axis of Vzz holds 1.57 electrons, and the two across it 1.10 each on average; N3's p orbital along the axis of Vzz holds 1.57 electrons, and the two across it 1.10 each on average. These counts move charge from anions to cations, so they compare only between sites with like neighbours, and to about 0.03 electron. In our tests such counts followed large changes of a gradient, but not always those of about 10%.", "Where the asymmetry is near 1, Vzz's sign and axis say little.", "The remaining notes are on the crystal's structure and ground state.", "Its volume ends 8% smaller than in the measured structure from which it began. The calculation leaves out thermal and zero-point expansion."]}, "run_times": {"this_property": ["r²SCAN+rVV10 single point with electric field gradients (60 atoms, 90 k-points): 66 s on 16 vCPUs (Intel Xeon).", "r²SCAN+rVV10 single point (60 atoms, 90 k-points): 99 s on 16 vCPUs (Intel Xeon).", "Together these used 44 vCPU-minutes."]}}